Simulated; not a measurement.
{"formula": "CuAl3As2Se2", "space_group": "P-4m2", "property": "point defect", "of": {"defect": "Al vacancy", "site": ["Al", "1d", 0, 0, 0.5]}, "method": {"name": "HSE06 supercell at one k-point, with the atoms held where r²SCAN left them after a search in PBEsol, and corrected for its size", "program": "VASP 6.6.1, with our DFT code for the band gap and the permittivities, and pydefect 0.10.1 for the correction", "known_error": "This sort of defect wasn't checked systematically, but donors' levels deeper than 0.1 eV were 0.3 eV from measured ones on average, and anion vacancies' 0.5 eV."}, "notes": ["At a charge of −1 or above, the vacancy's holes can bond the anions around it in many ways. So further starting structures brought those anions together, or moved one towards the empty site. The most promising new structures, if any, were also relaxed in r²SCAN, and count where it finds them clearly lower. A still lower one isn't ruled out.", "The remaining notes are on the crystal's structure and ground state.", "r²SCAN puts Cu's and Ag's filled d levels too high, so such a compound's gap is typically 0.6 to 1.1 eV too narrow, and can close."], "caution": "Some of these results are doubtful; see the notes after them.", "values": {"host_band_gap_eV": 2.03, "stable_charges": null, "transition_levels": [{"charges": "+1/-3", "above_valence_band_eV": null, "below_conduction_band_eV": null}]}, "structure": {"cell": {"a": 3.972, "c": 11.271}, "sites": [["Cu", "1a", 0, 0, 0], ["Al", "1d", 0, 0, 0.5], ["Al", "2f", 0.5, 0.5, 0.2469], ["As", "2g", 0, 0.5, 0.3728], ["Se", "2g", 0, 0.5, 0.8779]], "relaxed_in": "r²SCAN", "starting_structure": "a calculated one, made by putting other elements into a structure from the Materials Project or the Crystallography Open Database and relaxing it with the learned potential PET-OMat"}, "ground_state": {"method": "r²SCAN", "program": "our DFT code", "energy_above_hull_meV_per_atom": 10, "magnetic_order": "none"}, "notes_on_the_results": {"notes": ["Charges from +1 to −3 were calculated, in a supercell of 64 atoms whose images lie 11.2 Å apart. There, at one mean-value k-point, away from Γ, VASP relaxed 13 defect structures with PBEsol, and then, with r²SCAN, the best at each charge that the defect held. A relaxation stops, often at its first step in the second functional, once it is predicted to gain under 4 meV more in the first or 8 meV in the second, and that gain is counted. One that runs out of steps may have up to 50 meV left. The size correction (after Kumagai and Oba) uses a static permittivity of 9.4 to 9.7 by axis. Of two sites it is on the one that is lowest at a charge of −3, by 0.07 eV in PBEsol. Its other charges were started only there, and on another site its levels may differ.", "VASP then ran HSE06 on four of the defect's structures and on the perfect cell, with the atoms held. Those are the states that were stable in r²SCAN or might become so, and the hybrid hasn't tested any other charge. The valence-band top is the perfect cell's highest level, moved by r²SCAN's step from its k-point to the true top, and the gap of 2.0 eV is HSE06's by our DFT code.", "As the Fermi level rises through the gap, the defect's charge seems to go from +1 to −3. (+1/−3) isn't settled: at a charge of −1, a further hole may well be held like the one before it, but this method can't show by how much. The charge of +1 may not be stable at all, since the state at a charge of −2 may lie lower.", "Counting from the valence-band top, the study from r²SCAN's energies, in the same gap, has (+1/−3) unsettled at 0.60 eV. Not all of that study's levels are settled.", "At a charge of −3, its 4 nearest As (at first 2.45 Å away) move about 0.2 Å inwards. At a charge of +1, one As atom nearby moves 2.3 Å, into the empty site, and then has 3 As at 2.49 Å.", "These further numbers aren't settled. By HSE06's own states, at +1, 0, −1 and −3, (+1/−3) lies 0.61 eV above the valence-band top.", "No charge more positive than +1 was calculated, though one was stable low in the gap for most such vacancies that we took further, so a level may be missing. At a charge of +1 it has in effect become As on Al's site beside a vacancy of As. No barrier to that change was calculated, so a plain vacancy may persist, with other levels. Only the nearest neighbours are listed, so longer bonds may be left out.", "The study in r²SCAN has these doubts, which the hybrid hasn't tested. With the Fermi level at the conduction-band bottom, Cu on Al's site and a distant vacancy of Cu together cost 1.7 eV less, so there this vacancy may turn into such a pair."]}, "run_times": {"this_property": ["Our DFT code, r²SCAN single point (8 atoms, 50 k-points): 8 s on 4 vCPUs (AMD EPYC).", "Our DFT code, HSE06 single point with band energies (8 atoms, 147 k-points, bands at 3 k-points): 88 s on 16 vCPUs (AMD EPYC).", "Our DFT code, r²SCAN single point with band energies (8 atoms, 150 k-points, bands at 4 k-points): 13 s on 4 vCPUs (AMD EPYC).", "Our DFT code, r²SCAN DFPT Γ-point phonons, permittivity and Born charges with their ground state (8 atoms, 128 k-points, further k-points of its own for the field's response): 41 s on 16 vCPUs (AMD EPYC).", "pydefect, finite-size charge corrections, 17 runs: 2 to 3 s each on 4 vCPUs (AMD EPYC), summing to 40 s.", "Its runs, timed or not, include those on the perfect crystal, and the semilocal search for the defect's structures."]}}